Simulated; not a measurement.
{"fragment": "H", "formula": "H", "covered_by": "H*, 4 in the cell, or 2.5 a nm²", "face": "PtSi(011)", "about": "Part of a network of reactions for the thermal atomic layer deposition of PtSi on itself. The slab was cut from the crystal at rev-vdW-DF2's lattice (a = 5.657, b = 3.626, c = 5.967 Å), and is 8.2 Å thick, with its lowest 50% of atoms held and Si outermost. In rev-vdW-DF2 it had the lowest surface energy of 37 endings of 9 low-index faces that aren't polar, each in its smallest cell, at chemical potentials midway between those of the film's equilibria with its two neighbouring solids. In rev-vdW-DF2's tests of this slab with Cl, CO and an adatom, a finer k-mesh than the energies' moved an energy of adsorption by up to 0.02 eV (1.4%), and more held layers by 0.11 eV (9.7%), where the percentages are of those energies' mean size.", "method": "Plane-wave PAW DFT in our DFT code. rev-vdW-DF2 made the structures and vibrations, from starts that learned potentials proposed, and r²SCAN+rVV10, optB88-vdW and RPBE are single points on those structures. optB88-vdW is close kin to rev-vdW-DF2, so their agreement shows little. RPBE has no dispersion, so it binds large fragments too weakly, to the slab and to each other. A star marks what is adsorbed. Energies are electronic, with no zero-point energy unless they say so. PET-MAD ran with D3 dispersion. The slab is Pt48Si48, with its lowest 48 atoms held, in a cell of 1.58 nm² by 22.5 Å, with a dipole correction. Its k-mesh is 2×2 shifted for structures and 2×2 shifted for energies, which are extrapolated from a Gaussian smearing of 0.2 eV. Each energy had a search for lower electronic states. rev-vdW-DF2's also tested for a magnet, and the other methods have spin only where it found one. In a bond or a structure the slab's atoms are marked (s) and the layer's (l), and z is from the slab's highest atom under the layer alone. Atoms count as bonded within 1.22 times the sum of their covalent radii plus 0.1 Å, and hollows of different stacking aren't told apart. Wavenumbers are with the slab held still, so by the reduced mass the stretch of a bond to one of its atoms is too low, by up to about half where that atom is much the lighter. The layer is held still too, so the stretch of a heavy atom's bond to one of its light atoms can be several times too low. The layer's copies are spectators, and whatever the equation names is added to them. Every structure has that same count, which stay whole on the slab but are arranged anew, and its energy is taken against the layer alone, as its own search arranged it, which needn't be the lowest way. What is added can squeeze the spectators into the rest of a small cell, which can cost more than on a wide face at this coverage. Only a metal atom that is added, bare or in a complex, may bond to spectators, and not if one of its ligands is their like. Any other bond to one counts as another species, and so as another step. Whether such a layer would form, or last at a process's temperature, isn't tested here.", "the_layer_alone_in_rev-vdW-DF2": {"copies_by_their_bonds": {"H to 1 Si": 4}}, "known_errors": ["Against 9 binding energies of H, O and small molecules on Ru, Rh and Ir, derived from measurements, the mean absolute error was 0.33 eV (29% of the mean size) in rev-vdW-DF2, 0.49 (43%) in r²SCAN+rVV10, 0.33 (29%) in optB88-vdW and 0.29 (25%) in RPBE. In rev-vdW-DF2, all of them were too strong. RPBE's error is mostly that of NH₃ and two alkanes, which it binds too weakly or not at all. In rev-vdW-DF2, 7 differences between them of over 0.2 eV (0.61 on average) were 25% off, and 100% had the right sign. So rev-vdW-DF2 missed our pass mark (0.2 eV and 25%, with differences under 50% off and 85% right in sign). Trends between faces are barely tested. No measured case had a halogen, a precursor or a large ligand, or was on Mo or a compound.", "That check is of clean faces. Among spectators only two values were checked, water's binding among O on Ru and CO's barrier to burning among O on Rh (with 0.44 of a layer, against the measured 0.5), and the mean absolute error was 0.18 eV (20% of the mean size) in rev-vdW-DF2, 0.33 (37%) in r²SCAN+rVV10, 0.18 (21%) in optB88-vdW and 0.27 (30%) in RPBE. These are too few for a pass.", "A lower arrangement may exist. A fragment that is no step's reactant has seldom had such a start.", "Of 161 random states and tops on covered faces, a search twice as long from another seed found one lower by over 0.1 eV for 29 (18%), by 1.12 eV at most, and only a higher one for 25. It found one for 1 of the 2 that had none.", "In 14 random cases with no spin in the narrower cells, VASP's r²SCAN+rVV10 gave the saddles' heights over their two ends within 0.008 eV of this program's on average (1.0% of their mean size), and 0.04 eV at worst."], "search": "The learned potential PET-MAD relaxed 60 starts, and then 32 changes to the lowest. Some were set aside, as a spectator rose out of contact with the slab (4 starts). Another learned potential relaxed the lowest again. DFT relaxed 4 of the proposed structures.", "reaction": "0.5 H2(g) → H*", "its_energy_eV": {"covered": {"rev-vdW-DF2": -0.64, "r²SCAN+rVV10": -0.81, "optB88-vdW": -0.63, "RPBE": -0.59, "range": "0.22 eV, 33% of their mean size (0.18 eV without RPBE)", "signs": "agree"}, "clean": {"rev-vdW-DF2": -0.64, "r²SCAN+rVV10": -0.82, "optB88-vdW": -0.64, "RPBE": -0.59}}, "rise_from_the_clean_face_eV": {"rev-vdW-DF2": 0.01, "r²SCAN+rVV10": 0.01, "optB88-vdW": 0.01, "RPBE": 0.0, "range": "0.01 eV, of values near zero (0.00 eV without RPBE)", "signs": "too near zero to tell"}, "in_rev-vdW-DF2": {"bonded": "H to 1 Si", "bonded_on_the_clean_face": "H to 1 Si", "bonds_to_the_slab_Å": {"H1–Si(s)": [1.49]}, "bader_charge_e": -0.61, "work_function_eV": {"the_layer_alone": 4.96, "with_it": 4.95}, "wavenumbers_cm-1": "529 599 2087", "to_the_nearest_spectators_Å": ["H1–H(l) 5.45", "H1–H(l) 5.65", "H1–H(l) 5.66"], "structure_Å": "H1 0.00 0.00 1.42; Si(s) -0.28 0.19 -0.03; H(l) 5.40 0.74 1.44; H(l) -4.80 2.98 1.43; H(l) 4.80 -2.99 1.43"}, "run_times": ["a search for a fragment's layers with the learned potential PET-MAD (133 atoms): 5,691 s on 16 vCPUs (AMD EPYC).", "anneals by molecular dynamics, and relaxations with a learned potential, and not DFT (100 atoms): 104 s on one shared H100.", "relaxations with a learned potential, and not DFT, 2 runs (100 to 101 atoms): 1 s each on one shared H100.", "rev-vdW-DF2 relaxation of a slab in our DFT code, 8 runs (100 to 101 atoms): 50 to 151 s each on 16 vCPUs (AMD EPYC, Intel Xeon).", "rev-vdW-DF2 single point on a slab in our DFT code, with a search for lower electronic states, 3 runs (100 to 101 atoms): 41 to 384 s each on 16 vCPUs (AMD EPYC, Intel Xeon).", "a search for a fragment's poses with the learned potential PET-MAD (97 atoms): 71 s on 16 vCPUs (AMD EPYC).", "a search for a fragment's poses among spectators with the learned potential PET-MAD (101 atoms): 159 s on 16 vCPUs (Intel Xeon).", "r²SCAN+rVV10 single point on a slab in our DFT code, with a search for lower electronic states, 2 runs (100 to 101 atoms): 183 to 275 s each on 16 vCPUs (AMD EPYC, Intel Xeon).", "optB88-vdW single point on a slab in our DFT code, with a search for lower electronic states, 2 runs (100 to 101 atoms): 34 to 56 s each on 16 vCPUs (AMD EPYC).", "RPBE single point on a slab in our DFT code, with a search for lower electronic states, 2 runs (100 to 101 atoms): 28 to 37 s each on 16 vCPUs (AMD EPYC).", "rev-vdW-DF2 force constants of an adsorbate by finite differences in our DFT code (101 atoms): 204 s on 16 vCPUs (Intel Xeon)."]}